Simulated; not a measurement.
{"formula": "MgCo2Ga2", "space_group": "P4/mbm", "property": "orbital make-up of the electronic states", "method": {"name": "r²SCAN, with Löwdin's projections of the states", "program": "our DFT code", "known_error": "In our tests on 61 crystals, our DFT code and VASP agreed within 0.05 eV on a centre and 1 point on a share nine times in ten, but another choice of orbitals often changes a share by 10 to 60% of itself, and typically moves a centre by 0.1 eV, or by 0.3 for an early metal's d and 0.7 for a metal's p."}, "notes": ["Our DFT code projects the states on free atoms' orbitals, made orthogonal by Löwdin's method, and our own script averages over energy, so counts and shares are approximate.", "A shell's centre is the mean energy of the middle 80% of its filled states, over all its element's atoms, and its marks are the means around their 10% and 90% points. Its count includes its share of the bonds, so a formally empty shell has one too.", "Energies are from the Fermi level, and states are counted down to −12 eV, or −17 for Ga 4s and Ga 4p. A shell may have gaps between its marks, so its centre is a mean and needn't be a level. Weight in a distant band can pull a mark far out, and the centre too.", "Densities of states are of both spins, and are converged to about 5%, except beside narrow peaks and in dips. Those at the Fermi level are averaged over about 0.1 eV, so beside a steep edge they take in its tail.", "The rest of the states lies in shells that aren't named, such as most elements' outer s, or in no orbital, as between the atoms. Most metals' empty p shells aren't projected on, so their neighbours' counts and shares take in part of that weight.", "The remaining notes are on the crystal's structure and ground state.", "r²SCAN puts the magnetic metals Cr, Fe and Co too low in energy beside many of their compounds, so one that has been made can seem unstable, most of all where that element is among its competing phases.", "r²SCAN can give a metal moments that are too large, or that the real one lacks, and can choose the wrong order."], "caution": "The crystal's structure or ground state is in some doubt; see the notes after the results.", "structure": {"cell": {"a": 6.974, "c": 2.787}, "sites": [["Mg", "2a", 0, 0, 0], ["Co", "4g", 0.1443, 0.6443, 0], ["Ga", "4h", 0.3478, 0.8478, 0.5]], "relaxed_in": "r²SCAN", "starting_structure": "a calculated one from the Alexandria database"}, "values": {"filled_shells": {"Co 3d": {"electrons_per_atom": 8.0, "centre_eV": -2.04, "lower_mark_eV": -3.8, "upper_mark_eV": -0.8}, "Ga 4s": {"electrons_per_atom": 1.2, "centre_eV": -7.29, "lower_mark_eV": -10.1, "upper_mark_eV": -3.4}, "Ga 4p": {"electrons_per_atom": 2.7, "centre_eV": -3.88, "lower_mark_eV": -8.0, "upper_mark_eV": -1.0}}, "states_at_the_fermi_level_per_eV_per_atom": 0.31, "mean_states_per_eV_per_atom_in_ranges_from_the_fermi_level": {"−1.5 to 0 eV": 0.88, "−0.3 to 0 eV": 0.36, "0 to 0.3 eV": 0.35, "0 to 1.5 eV": 0.43}, "shares_at_the_fermi_level_percent": {"Co 3d": 70, "Ga 4p": 20, "Ga 4s": 1, "the rest": 9}, "states_at_the_fermi_level_per_eV_per_atom_of_its_element": {"Co 3d": 0.55, "Ga 4s": 0.012, "Ga 4p": 0.15}}, "ground_state": {"method": "r²SCAN", "program": "our DFT code", "energy_above_hull_meV_per_atom": 97, "magnetic_order": "antiferromagnetic"}, "notes_on_the_results": {"notes": ["Within 1.5 eV of the Fermi level the density of states, per eV and atom and averaged over about 0.1 eV, is highest (1.52) at −1.15 eV. Within 1.5 eV of the Fermi level it is lowest (0.30) at −0.05 eV.", "The remaining notes are on the crystal's structure and ground state.", "Another structure of this formula, one from Alexandria in space group P4/mbm too but with its atoms arranged differently, lies 16 meV per atom below the crystal."]}, "run_times": {"this_property": ["Our DFT code, r²SCAN single point with density of states (10 atoms, 325 k-points, 2,300-point k-mesh for the density of states, spin-polarised): 41 s on 16 vCPUs (AMD EPYC)."]}}